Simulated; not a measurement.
{"formula": "Ti2Zn2Ga", "space_group": "Cmmm", "property": "electric field gradients and quadrupole couplings", "method": {"name": "r²SCAN", "program": "dft", "known_error": "In our tests on 74 crystals, 83 quadrupole couplings of various elements lay typically 10% from the measured ones, and within 25% four times in five, though small ones can be far off."}, "notes": ["The gradients are for atoms at rest. Vzz is the tensor's principal value of largest size. A coupling is the size of eQVzz/h, for the isotope's tabulated quadrupole moment Q (Stone, IAEA, INDC(NDS)-0833, 2021)."], "caution": "Some of these results are doubtful; see the notes after them.", "values": {"sites": {"Ti": {"Vzz_1e21_V_per_m2": 2.43, "asymmetry": 0.01, "isotope": "49Ti", "quadrupole_coupling_size_MHz": 14.5, "highest_NQR_line_MHz": 3.1}, "Zn": {"Vzz_1e21_V_per_m2": 3.79, "asymmetry": 0.87, "isotope": "67Zn", "quadrupole_coupling_size_MHz": 11.2, "highest_NQR_line_MHz": 3.02}, "Ga": {"Vzz_1e21_V_per_m2": -8.91, "asymmetry": 0.07, "Vzz_axis": "along b", "isotope": "69Ga", "quadrupole_coupling_size_MHz": 36.8, "highest_NQR_line_MHz": 18.4}}}, "structure": {"cell": {"a": 2.772, "b": 20.281, "c": 2.762}, "sites": [["Ti", "4i", 0, 0.0969, 0], ["Zn", "4j", 0, 0.3041, 0.5], ["Ga", "2c", 0.5, 0, 0.5]], "relaxed_in": "r²SCAN", "starting_structure": "a calculated one from the Alexandria database"}, "ground_state": {"method": "r²SCAN", "program": "dft", "energy_above_hull_meV_per_atom": 135, "magnetic_order": "none"}, "notes_on_the_results": {"notes": ["By Löwdin's projections, Ga's p orbital along the axis of Vzz holds 1.07 electrons, and the two across it 0.76 each on average. These counts move charge from anions to cations, so they compare only between sites with like neighbours, and to about 0.03 electron. In our tests such counts followed large changes of a gradient, but not always those of about 10%.", "At Ti and Zn, a coarser mesh of k-points may change the gradient by up to a quarter, or by 0.04 × 10²¹ V/m² where it is small.", "Where the asymmetry is near 1, Vzz's sign and axis say little."]}, "run_times": {"this_property": ["r²SCAN single point with electric field gradients (5 atoms, 5,040 k-points): 19 s on 16 vCPUs (Intel Xeon).", "r²SCAN single point with electric field gradients (5 atoms, 2,304 k-points): 25 s on 4 vCPUs (AMD EPYC).", "r²SCAN single point (5 atoms, 1,200 k-points): 38 s on 4 vCPUs (Intel Xeon).", "Together these used 9.3 vCPU-minutes."]}}